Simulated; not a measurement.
{"formula": "Ga3PTe3", "space_group": "Cm", "property": "refractive index and optical absorption", "method": {"name": "r²SCAN+rVV10 by independent particles, moved to HSE06's gap, without excitons, local fields, phonons or spin–orbit coupling", "program": "dft"}, "caution": "Some of these results are doubtful; see the notes after them.", "values": {"refractive_index_at_589_nm": null, "onset_of_direct_absorption_at_1_per_μm_eV": null}, "structure": {"cell": {"a": 13.499, "b": 4.046, "c": 7.1, "beta": 99.13}, "sites": [["Ga", "2a", 0, 0, 0], ["Ga", "2a", 0.2455, 0, 0.7589], ["Ga", "2a", 0.4991, 0, 0.5454], ["P", "2a", 0.0657, 0, 0.7087], ["Te", "2a", 0.3092, 0, 0.4418], ["Te", "2a", 0.5778, 0, 0.2153], ["Te", "2a", 0.8051, 0, 0.9905]], "relaxed_in": "r²SCAN+rVV10", "starting_structure": "a calculated one, made by putting other elements into a structure from the Materials Project or the Crystallography Open Database and relaxing it with the learned potential PET-OMat"}, "ground_state": {"method": "r²SCAN+rVV10", "program": "dft", "energy_above_hull_meV_per_atom": 43, "magnetic_order": "none"}, "notes_on_the_results": {"notes": ["The unshifted direct gap is under 0.15 eV. The dipoles grow as one over that gap, and a shift doesn't shrink them, so the absorption near the edge can be far too high. So none of the figures in these notes is given as a value.", "Optical spectrum by independent particles, in the DFT code with r²SCAN+rVV10, without excitons, local fields, phonons or spin–orbit coupling. Every transition is moved up by 0.39 eV, which makes the least direct gap 0.44 eV, as in HSE06. That is also its band gap.", "The transition across r²SCAN+rVV10's least direct gap, at Γ, is weak: its Kane energy 2|p|²/m is 0.14 eV, as a mean over polarisations. The first one at that point whose mean Kane energy is 1 eV or more lies 0.98 eV higher.", "Averaged over polarisations, absorption reaches 1 per μm (10⁴ cm⁻¹) at 1.29 eV, which is 0.85 eV above the band gap of 0.44 eV, and 10 per μm at 2.39 eV. At 589 nm (2.10 eV) it is 7.4 per μm. Direct absorption that is under 1 per μm, but can still matter in a thick piece, begins at the least direct gap of 0.44 eV.", "Some polarisation reaches 1 per μm at 0.44 eV, but from 0.53 to 0.81 eV none does, and only at 1.44 eV do they all. So no spread is given. The first polarisation lies along b and the last at 21° from c, 90° apart. In between, the strongest absorption falls back to 0.35 per μm, at 0.69 eV.", "Up to 7 eV, the mean ε₂ has a peak of 17 at 4.5 eV.", "With the ions held, the mean permittivity is 10.43 in the static limit, for a long-wave index of 3.23 and a birefringence of 0.073. At 589 nm the mean refractive index is 3.66 (3.34 along b, 3.74 at 25° from c and 3.88 at 16° from a), with a birefringence of 0.535. That photon's energy lies above the direct gap, so the index there is the real part of a complex one, and can change fast with the wavelength. The mean index rises by 0.2814 from 656 to 486 nm, for an Abbe number of 9.4, which doesn't count, since the crystal absorbs at or near those wavelengths.", "Sunlight (AM1.5G) offers 66.8 mA/cm² above the band gap of 0.44 eV, of which a film 500 nm thick on a mirror, with no reflection at its front, absorbs 45.8. With only the radiative loss of a perfect absorber with that gap, the film's efficiency would be 7.5%.", "The shift exceeds the gap that it corrects, so the strength of the absorption near the edge is uncertain. If p, d or f levels of Te form a band edge, spin–orbit coupling mixes them, which can brighten a weak or forbidden transition, though not one that parity forbids, and can shrink the spread between polarisations.", "The remaining notes are on the crystal's structure and ground state.", "Another structure of this formula, one built by analogy in space group Pmn2_1, lies 9 meV per atom below the crystal.", "In r²SCAN+rVV10, a gap as narrow as this crystal's is often half the real one, or less."], "on_the_method": {"known_error": "Our tests don't cover a spectrum that fails its checks."}}, "run_times": {"this_property": ["HSE06 single point with band energies, 2 runs (7 atoms, 80 k-points): 22 s (bands at 1 k-point) and 52 s (bands at 5 k-points) on 16 vCPUs.", "r²SCAN+rVV10 single point with independent-particle optics, 2 runs (7 atoms, 324 k-points): 22 s (1 k-point for the optics, 10 empty bands) and 4.0 min (35 empty bands) on 16 vCPUs (AMD EPYC).", "Together these used 90 vCPU-minutes."]}}